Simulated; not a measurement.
{"formula": "Mg2Ni6C", "space_group": "P4/mmm", "property": "plasma frequency and Fermi velocity", "method": {"name": "r²SCAN", "program": "The DFT code and BoltzTraP2 26.3.1", "known_error": "In our tests on 28 metals, its plasma frequencies missed the measured ones by 13% in the median and were mostly too high, most of all in the magnets Fe and FeSn, at 1.7 and 2.6 times the measured."}, "notes": ["BoltzTraP2 interpolated the bands from 270 irreducible k-points. The sums over the Fermi surface are at 300 K, without spin–orbit coupling. The plasma frequency is Drude's, unscreened. All electrons are taken to have one mean free path λ, which isn't calculated. Correlations that make electrons heavier are left out.", "These are the figures of the magnetic order that is given, and can change much with that order."], "caution": "The crystal's structure or ground state is in some doubt; see the notes after the results.", "structure": {"cell": {"a": 3.761, "c": 7.072}, "sites": [["Mg", "2g", 0, 0, 0.2597], ["Ni", "2e", 0, 0.5, 0.5], ["Ni", "2f", 0, 0.5, 0], ["Ni", "2h", 0.5, 0.5, 0.2637], ["C", "1c", 0.5, 0.5, 0]], "relaxed_in": "r²SCAN", "starting_structure": "a calculated one, made by putting other elements into a structure from the Materials Project or the Crystallography Open Database and relaxing it with the learned potential PET-OMat"}, "values": {"plasma_frequency_eV": 2.03, "rms_fermi_velocity_1e5_m_per_s": 3.8, "resistivity_times_mean_free_path_1e-16_ohm_m2": 47.8, "lowest_plasma_frequency_eV": 1.67, "highest_plasma_frequency_eV": 2.19, "resistivity_times_mean_free_path_along_best_axis_1e-16_ohm_m2": 40.8, "resistivity_times_mean_free_path_along_worst_axis_1e-16_ohm_m2": 72.7}, "ground_state": {"method": "r²SCAN", "program": "dft", "energy_above_hull_meV_per_atom": 65, "magnetic_order": "antiferromagnetic"}, "notes_on_the_results": {"notes": ["The plasma frequency is 2.19 eV in the ab plane and 1.67 along c, with a root mean square of 2.03. On their own k-mesh, these sums have 0.12 states per eV and atom at the Fermi level.", "The resistivity times λ is 40.8 × 10⁻¹⁶ Ω m² in the ab plane and 72.7 along c, with a harmonic mean of 47.8.", "The remaining notes are on the crystal's structure and ground state.", "The crystal lies 65 meV per atom above another structure of this formula, one from Alexandria in space group Fm-3m.", "DFT often gives a metal weak moments that the real one lacks, so this one's may not be real."]}, "run_times": {"this_property": ["r²SCAN single point with band energies, 5 runs (18 atoms, 484 k-points, spin-polarised): from 36 s (bands at 56 k-points) to 81 s (bands at 320 k-points) on 16 vCPUs (AMD EPYC), summing to 5.3 min.", "BoltzTraP2, band interpolation and Boltzmann transport, 3 runs (18 atoms, 26 bands): from 4 s (56 irreducible k-points) to 6 s (270 irreducible k-points) on 4 vCPUs (Intel Xeon), summing to 15 s.", "Together these used 86 vCPU-minutes."]}}